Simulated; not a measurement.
{"material": "amorphous Si₀.₉Ge₀.₁O₂ on 4H-SiC", "family": "amorphous insulators on GaN and silicon carbide", "design": {"channel": "4H-SiC", "host": "Si", "guest": "Ge", "share": 0.1, "nitrogen": 0}, "what": "one periodic stack of amorphous Si₀.₉Ge₀.₁O₂ and 4H-SiC(0001), with two interfaces", "formula": "C120Ge4H24O84Si152", "method": "Quenched from the melt with the learned potential PET-MAD, and partly relaxed in r²SCAN with the channel's inner planes held. The barriers use this stack's line-up, HSE06 edges for the channel, and dielectric-dependent PBE0 edges for the vibrating glass. The channel is two mirrored halves, whose backs are capped with hydrogen and face each other across a gap.", "check_against_measurements": {"summary": "Barriers for holes were compared with 18 photoemission values from three groups, mostly of simple oxides on GaN. A change of insulator within one group's values was 0.63 eV off, against 1.03 eV for predicting no change, but among the metal oxides alone it was hardly better than predicting no change. Barriers for electrons failed the same check (1.6 eV off, no better than no change), and oxynitrides, the interface's own dipole and the other properties are unchecked.", "properties": {"barrier for holes": {"bar": "missed, with an error in a change of 0.63 eV, where 0.5 was allowed and predicting no change gives 1.03", "least_change_taken_as_resolved": "0.65 eV"}}, "failed": {"barrier for electrons": "an error in a change of 1.63 eV, against a bar of 0.50 and 1.60 for predicting no change"}}, "known_limit": "Against 12 measured cases on GaN and SiC, ten of this method's conduction edges were within about 0.8 eV, as often high as low. MgO's was about 3 eV too low, and that of an oxide of Al and Ti 1.5 eV too high. So a change in the barrier for electrons between insulators was no better than predicting none.", "caveats": ["By our own rule, a cell is partly crystallised if its cations' strongest Bragg peak is over half a perfect crystal's. Glassy ones have 0.15 to 0.4 of it, and some lie between.", "The hybrid's gaps of these glasses can miss those of real films by about 2 eV either way. Silica's is 9.9 eV against a measured 8.9 (Afanas'ev and Stesmans, 2000), and MgO's barriers on GaN are 2.3 eV for holes and 0.1 for electrons, against a measured 1.2 and 2.8 (Supardan and colleagues, 2019)."], "against_photoemission": "This very pair wasn't compared. In the check's SiO₂ on 4H-SiC, the insulator's conduction edge over the channel's valence edge is 0.13 eV above one group's measured value, and the barrier for holes is 0.88 eV above one group's measured value. This design may miss by another amount.", "quench_ps": 13.8, "partly_crystallised": false, "strongest_bragg_peak_of_the_cations": 0.248, "barriers_ev": {"electrons": 3.058, "holes": 3.05}, "r2scan_gap_at_one_k_point_ev": 0.016, "largest_force_left_ev_angstrom": 0.112, "structure_from_learned_potential": {"lattice_angstrom": [[9.228, 5.328, 0.0], [-9.228, 5.328, 0.0], [0.0, 0.0, 46.543]], "sites_fractional": [["Si", 0.9978, 0.5001, 0.5894], ["Si", 0.1662, 0.8397, 0.5894], ["Si", 0.0004, 0.0043, 0.5885], ["Si", 0.1654, 0.3402, 0.5891], ["Si", 0.3352, 0.6755, 0.5885], ["Si", 0.3322, 0.1706, 0.589], ["Si", 0.5008, 0.5058, 0.5918], ["Si", 0.6663, 0.8328, 0.588], ["Si", 0.506, 0.0062, 0.5895], ["Si", 0.6611, 0.3376, 0.5887], ["Si", 0.8339, 0.6715, 0.5902], ["Si", 0.8301, 0.1706, 0.5887], ["C", 0.1639, 0.6702, 0.5761], ["C", 0.3361, 0.0034, 0.5759], ["C", 0.1663, 0.1723, 0.5753], ["C", 0.3328, 0.5059, 0.576], ["C", 0.5025, 0.8387, 0.5747], ["C", 0.4959, 0.3361, 0.5753], ["C", 0.6687, 0.6688, 0.5751], ["C", 0.8334, 0.0038, 0.5757], ["C", 0.6664, 0.1725, 0.5747], ["C", 0.8327, 0.5033, 0.5763], ["C", 0.9997, 0.8368, 0.5751], ["C", 0.9975, 0.3352, 0.5749], ["Si", 0.1659, 0.6672, 0.5352], ["Si", 0.3341, 0.0006, 0.5352], ["Si", 0.1669, 0.168, 0.5349], ["Si", 0.3337, 0.501, 0.5354], ["Si", 0.5003, 0.8341, 0.5347], ["Si", 0.4989, 0.3338, 0.5352], ["Si", 0.667, 0.6665, 0.5351], ["Si", 0.8335, 0.0006, 0.535], ["Si", 0.6663, 0.1676, 0.5347], ["Si", 0.8332, 0.5007, 0.5353], ["Si", 0.9995, 0.8335, 0.5349], ["Si", 0.9995, 0.3335, 0.5347], ["C", 0.1667, 0.5, 0.5213], ["C", 0.3333, 0.8333, 0.5213], ["C", 0.1667, 1.0, 0.5213], ["C", 0.3333, 0.3333, 0.5213], ["C", 0.5, 0.6667, 0.5213], ["C", 0.5, 0.1667, 0.5213], ["C", 0.6667, 0.5, 0.5213], ["C", 0.8333, 0.8333, 0.5213], ["C", 0.6667, 1.0, 0.5213], ["C", 0.8333, 0.3333, 0.5213], ["C", 0.0, 0.6667, 0.5213], ["C", 0.0, 0.1667, 0.5213], ["Si", 0.1667, 0.5, 0.4806], ["Si", 0.3333, 0.8333, 0.4806], ["Si", 0.1667, 1.0, 0.4806], ["Si", 0.3333, 0.3333, 0.4806], ["Si", 0.5, 0.6667, 0.4806], ["Si", 0.5, 0.1667, 0.4806], ["Si", 0.6667, 0.5, 0.4806], ["Si", 0.8333, 0.8333, 0.4806], ["Si", 0.6667, 1.0, 0.4806], ["Si", 0.8333, 0.3333, 0.4806], ["Si", 0.0, 0.6667, 0.4806], ["Si", 0.0, 0.1667, 0.4806], ["C", 0.1667, 0.6667, 0.467], ["C", 0.3333, 0.0, 0.467], ["C", 0.1667, 0.1667, 0.467], ["C", 0.3333, 0.5, 0.467], ["C", 0.5, 0.8333, 0.467], ["C", 0.5, 0.3333, 0.467], ["C", 0.6667, 0.6667, 0.467], ["C", 0.8333, 0.0, 0.467], ["C", 0.6667, 0.1667, 0.467], ["C", 0.8333, 0.5, 0.467], ["C", 0.0, 0.8333, 0.467], ["C", 0.0, 0.3333, 0.467], ["Si", 0.1667, 0.6667, 0.4265], ["Si", 0.3333, 0.0, 0.4265], ["Si", 0.1667, 0.1667, 0.4265], ["Si", 0.3333, 0.5, 0.4265], ["Si", 0.5, 0.8333, 0.4265], ["Si", 0.5, 0.3333, 0.4265], ["Si", 0.6667, 0.6667, 0.4265], ["Si", 0.8333, 0.0, 0.4265], ["Si", 0.6667, 0.1667, 0.4265], ["Si", 0.8333, 0.5, 0.4265], ["Si", 0.0, 0.8333, 0.4265], ["Si", 0.0, 0.3333, 0.4265], ["C", 1.0, 0.5, 0.4131], ["C", 0.1667, 0.8333, 0.4131], ["C", 0.0, 0.0, 0.4131], ["C", 0.1667, 0.3333, 0.4131], ["C", 0.3333, 0.6667, 0.4131], ["C", 0.3333, 0.1667, 0.4131], ["C", 0.5, 0.5, 0.4131], ["C", 0.6667, 0.8333, 0.4131], ["C", 0.5, 1.0, 0.4131], ["C", 0.6667, 0.3333, 0.4131], ["C", 0.8333, 0.6667, 0.4131], ["C", 0.8333, 0.1667, 0.4131], ["Si", 1.0, 0.5, 0.3724], ["Si", 0.1667, 0.8333, 0.3724], ["Si", 0.0, 0.0, 0.3724], ["Si", 0.1667, 0.3333, 0.3724], ["Si", 0.3333, 0.6667, 0.3724], ["Si", 0.3333, 0.1667, 0.3724], ["Si", 0.5, 0.5, 0.3724], ["Si", 0.6667, 0.8333, 0.3724], ["Si", 0.5, 1.0, 0.3724], ["Si", 0.6667, 0.3333, 0.3724], ["Si", 0.8333, 0.6667, 0.3724], ["Si", 0.8333, 0.1667, 0.3724], ["C", 0.1667, 0.6667, 0.3589], ["C", 0.3333, 0.0, 0.3589], ["C", 0.1667, 0.1667, 0.3589], ["C", 0.3333, 0.5, 0.3589], ["C", 0.5, 0.8333, 0.3589], ["C", 0.5, 0.3333, 0.3589], ["C", 0.6667, 0.6667, 0.3589], ["C", 0.8333, 0.0, 0.3589], ["C", 0.6667, 0.1667, 0.3589], ["C", 0.8333, 0.5, 0.3589], ["C", 0.0, 0.8333, 0.3589], ["C", 0.0, 0.3333, 0.3589], ["H", 0.1667, 0.6667, 0.3359], ["H", 0.3333, 0.0, 0.3359], ["H", 0.1667, 0.1667, 0.3359], ["H", 0.3333, 0.5, 0.3359], ["H", 0.5, 0.8333, 0.3359], ["H", 0.5, 0.3333, 0.3359], ["H", 0.6667, 0.6667, 0.3359], ["H", 0.8333, 0.0, 0.3359], ["H", 0.6667, 0.1667, 0.3359], ["H", 0.8333, 0.5, 0.3359], ["H", 0.0, 0.8333, 0.3359], ["H", 0.0, 0.3333, 0.3359], ["Si", 0.9971, 0.5005, 0.9961], ["Si", 0.168, 0.8333, 0.0011], ["Si", 0.0042, 0.0001, 0.0019], ["Si", 0.16, 0.3253, 0.999], ["Si", 0.331, 0.6658, 1.0], ["Si", 0.3379, 0.1679, 0.0008], ["Si", 0.5008, 0.5009, 0.0011], ["Si", 0.6612, 0.8225, 0.9985], ["Si", 0.5005, 0.9979, 0.9998], ["Si", 0.6643, 0.3368, 0.0005], ["Si", 0.8379, 0.6719, 0.0016], ["Si", 0.8281, 0.1674, 0.9986], ["C", 0.1633, 0.6645, 0.0131], ["C", 0.3347, 0.9992, 0.0137], ["C", 0.1684, 0.1661, 0.0141], ["C", 0.3276, 0.4955, 0.0128], ["C", 0.5004, 0.8314, 0.0136], ["C", 0.4986, 0.3336, 0.0149], ["C", 0.6692, 0.6662, 0.0148], ["C", 0.832, 0.9981, 0.0112], ["C", 0.6644, 0.1675, 0.0136], ["C", 0.8348, 0.5021, 0.013], ["C", 0.0036, 0.8362, 0.0155], ["C", 0.9974, 0.3335, 0.012], ["Si", 0.1654, 0.6655, 0.0536], ["Si", 0.3338, 0.9998, 0.0541], ["Si", 0.1673, 0.167, 0.0544], ["Si", 0.3317, 0.4989, 0.0536], ["Si", 0.5003, 0.8329, 0.0538], ["Si", 0.4999, 0.3334, 0.0545], ["Si", 0.6672, 0.6667, 0.0544], ["Si", 0.8325, 0.9995, 0.0532], ["Si", 0.6663, 0.1668, 0.0538], ["Si", 0.834, 0.5003, 0.0537], ["Si", 0.0007, 0.8339, 0.0551], ["Si", 0.9996, 0.3342, 0.0531], ["C", 0.1667, 0.5, 0.0675], ["C", 0.3333, 0.8333, 0.0675], ["C", 0.1667, 1.0, 0.0675], ["C", 0.3333, 0.3333, 0.0675], ["C", 0.5, 0.6667, 0.0675], ["C", 0.5, 0.1667, 0.0675], ["C", 0.6667, 0.5, 0.0675], ["C", 0.8333, 0.8333, 0.0675], ["C", 0.6667, 1.0, 0.0675], ["C", 0.8333, 0.3333, 0.0675], ["C", 0.0, 0.6667, 0.0675], ["C", 0.0, 0.1667, 0.0675], ["Si", 0.1667, 0.5, 0.1082], ["Si", 0.3333, 0.8333, 0.1082], ["Si", 0.1667, 1.0, 0.1082], ["Si", 0.3333, 0.3333, 0.1082], ["Si", 0.5, 0.6667, 0.1082], ["Si", 0.5, 0.1667, 0.1082], ["Si", 0.6667, 0.5, 0.1082], ["Si", 0.8333, 0.8333, 0.1082], ["Si", 0.6667, 1.0, 0.1082], ["Si", 0.8333, 0.3333, 0.1082], ["Si", 0.0, 0.6667, 0.1082], ["Si", 0.0, 0.1667, 0.1082], ["C", 0.1667, 0.6667, 0.1217], ["C", 0.3333, 0.0, 0.1217], ["C", 0.1667, 0.1667, 0.1217], ["C", 0.3333, 0.5, 0.1217], ["C", 0.5, 0.8333, 0.1217], ["C", 0.5, 0.3333, 0.1217], ["C", 0.6667, 0.6667, 0.1217], ["C", 0.8333, 0.0, 0.1217], ["C", 0.6667, 0.1667, 0.1217], ["C", 0.8333, 0.5, 0.1217], ["C", 0.0, 0.8333, 0.1217], ["C", 0.0, 0.3333, 0.1217], ["Si", 0.1667, 0.6667, 0.1623], ["Si", 0.3333, 0.0, 0.1623], ["Si", 0.1667, 0.1667, 0.1623], ["Si", 0.3333, 0.5, 0.1623], ["Si", 0.5, 0.8333, 0.1623], ["Si", 0.5, 0.3333, 0.1623], ["Si", 0.6667, 0.6667, 0.1623], ["Si", 0.8333, 0.0, 0.1623], ["Si", 0.6667, 0.1667, 0.1623], ["Si", 0.8333, 0.5, 0.1623], ["Si", 0.0, 0.8333, 0.1623], ["Si", 0.0, 0.3333, 0.1623], ["C", 1.0, 0.5, 0.1757], ["C", 0.1667, 0.8333, 0.1757], ["C", 0.0, 0.0, 0.1757], ["C", 0.1667, 0.3333, 0.1757], ["C", 0.3333, 0.6667, 0.1757], ["C", 0.3333, 0.1667, 0.1757], ["C", 0.5, 0.5, 0.1757], ["C", 0.6667, 0.8333, 0.1757], ["C", 0.5, 1.0, 0.1757], ["C", 0.6667, 0.3333, 0.1757], ["C", 0.8333, 0.6667, 0.1757], ["C", 0.8333, 0.1667, 0.1757], ["Si", 1.0, 0.5, 0.2164], ["Si", 0.1667, 0.8333, 0.2164], ["Si", 0.0, 0.0, 0.2164], ["Si", 0.1667, 0.3333, 0.2164], ["Si", 0.3333, 0.6667, 0.2164], ["Si", 0.3333, 0.1667, 0.2164], ["Si", 0.5, 0.5, 0.2164], ["Si", 0.6667, 0.8333, 0.2164], ["Si", 0.5, 1.0, 0.2164], ["Si", 0.6667, 0.3333, 0.2164], ["Si", 0.8333, 0.6667, 0.2164], ["Si", 0.8333, 0.1667, 0.2164], ["C", 0.1667, 0.6667, 0.2299], ["C", 0.3333, 0.0, 0.2299], ["C", 0.1667, 0.1667, 0.2299], ["C", 0.3333, 0.5, 0.2299], ["C", 0.5, 0.8333, 0.2299], ["C", 0.5, 0.3333, 0.2299], ["C", 0.6667, 0.6667, 0.2299], ["C", 0.8333, 0.0, 0.2299], ["C", 0.6667, 0.1667, 0.2299], ["C", 0.8333, 0.5, 0.2299], ["C", 0.0, 0.8333, 0.2299], ["C", 0.0, 0.3333, 0.2299], ["H", 0.1667, 0.6667, 0.2529], ["H", 0.3333, 0.0, 0.2529], ["H", 0.1667, 0.1667, 0.2529], ["H", 0.3333, 0.5, 0.2529], ["H", 0.5, 0.8333, 0.2529], ["H", 0.5, 0.3333, 0.2529], ["H", 0.6667, 0.6667, 0.2529], ["H", 0.8333, 0.0, 0.2529], ["H", 0.6667, 0.1667, 0.2529], ["H", 0.8333, 0.5, 0.2529], ["H", 0.0, 0.8333, 0.2529], ["H", 0.0, 0.3333, 0.2529], ["O", 0.7569, 0.5011, 0.669], ["O", 0.985, 0.3116, 0.6708], ["O", 0.4232, 0.5763, 0.926], ["O", 0.2029, 0.8837, 0.714], ["O", 0.8105, 0.1699, 0.9646], ["O", 0.9024, 0.8435, 0.8237], ["Si", 0.6509, 0.8166, 0.6567], ["O", 0.9266, 0.0755, 0.9254], ["O", 0.0188, 0.8524, 0.9174], ["O", 0.129, 0.279, 0.9646], ["Si", 0.9833, 0.7411, 0.8892], ["O", 0.6565, 0.2646, 0.8032], ["Si", 0.0471, 0.8354, 0.827], ["O", 0.3577, 0.1792, 0.718], ["O", 0.13, 0.4646, 0.7235], ["Si", 0.3461, 0.8723, 0.7063], ["Si", 0.3434, 0.7046, 0.6569], ["O", 0.8167, 0.1721, 0.6237], ["Si", 0.9834, 0.4816, 0.9235], ["Si", 0.2984, 0.5911, 0.8017], ["Si", 0.0147, 0.8354, 0.9511], ["O", 0.413, 0.4176, 0.7254], ["O", 0.8188, 0.6854, 0.8801], ["O", 0.2387, 0.3138, 0.6823], ["O", 0.5539, 0.9274, 0.7673], ["O", 0.8512, 0.6804, 0.625], ["O", 0.1488, 0.3492, 0.6238], ["O", 0.0003, 0.4868, 0.6247], ["O", 0.7444, 0.9846, 0.7267], ["Si", 0.7703, 0.8714, 0.8297], ["O", 0.2113, 0.1719, 0.9215], ["O", 0.8721, 0.7115, 0.9673], ["O", 0.3077, 0.1496, 0.624], ["O", 0.1535, 0.8369, 0.9659], ["O", 0.1606, 0.5347, 0.9228], ["O", 0.7477, 0.8774, 0.8636], ["Si", 0.5872, 0.6465, 0.9401], ["Si", 0.0369, 0.5824, 0.7889], ["Si", 0.7816, 0.2904, 0.779], ["O", 0.3389, 0.8398, 0.6719], ["O", 0.3441, 0.1702, 0.9663], ["O", 0.7516, 0.7581, 0.6697], ["Si", 0.3205, 0.6425, 0.9314], ["O", 0.3694, 0.7605, 0.8103], ["Si", 0.9383, 0.1214, 0.7949], ["O", 0.3194, 0.5699, 0.7675], ["O", 0.6279, 0.7377, 0.8156], ["O", 0.6662, 0.7715, 0.9135], ["Si", 0.9113, 0.0229, 0.7326], ["Si", 0.6341, 0.3447, 0.6576], ["O", 0.4886, 0.709, 0.6677], ["Si", 0.2243, 0.1438, 0.8013], ["O", 0.0963, 0.1789, 0.8101], ["Si", 0.0757, 0.8929, 0.6966], ["O", 0.9862, 0.502, 0.9616], ["O", 0.0257, 0.6964, 0.8096], ["Si", 0.664, 0.4137, 0.9343], ["Ge", 0.4339, 0.9343, 0.7939], ["O", 0.2499, 0.1857, 0.7673], ["O", 0.5108, 0.5161, 0.6251], ["Si", 0.5371, 0.5786, 0.8303], ["Si", 0.1636, 0.0093, 0.6372], ["O", 0.369, 0.5134, 0.8205], ["Si", 0.8312, 0.669, 0.6598], ["Si", 0.677, 0.0982, 0.646], ["Si", 0.2318, 0.6032, 0.7428], ["O", 0.9023, 0.2474, 0.7878], ["Si", 0.5461, 0.33, 0.8016], ["O", 0.8074, 0.0248, 0.8168], ["O", 0.6439, 0.7887, 0.9645], ["O", 0.7985, 0.4098, 0.9211], ["O", 0.0809, 0.8254, 0.861], ["O", 0.534, 0.0198, 0.6244], ["O", 0.684, 0.5712, 0.9307], ["O", 0.1565, 0.0167, 0.6716], ["O", 0.5088, 0.513, 0.9675], ["O", 0.6636, 0.2132, 0.6667], ["O", 0.5003, 0.9954, 0.9654], ["Ge", 0.4772, 0.9725, 0.9281], ["O", 0.3391, 0.7096, 0.6224], ["O", 0.6467, 0.3376, 0.623], ["O", 0.9706, 0.9235, 0.7175], ["O", 0.5022, 0.0053, 0.7163], ["O", 0.6535, 0.3469, 0.9666], ["O", 0.389, 0.7991, 0.9156], ["O", 0.5284, 0.3423, 0.7671], ["O", 0.1656, 0.866, 0.6243], ["O", 0.3256, 0.6758, 0.966], ["O", 0.6699, 0.8335, 0.6223], ["O", 0.3852, 0.2313, 0.8156], ["O", 0.3554, 0.0307, 0.9195], ["O", 0.0155, 0.1851, 0.7224], ["Si", 0.0787, 0.1477, 0.9414], ["Si", 0.3881, 0.2817, 0.7465], ["O", 0.9283, 0.0223, 0.7674], ["O", 0.7065, 0.1997, 0.7498], ["O", 0.9798, 0.7448, 0.6785], ["O", 0.2019, 0.5519, 0.6646], ["O", 0.3382, 0.7341, 0.7224], ["Si", 0.0795, 0.4213, 0.6449], ["Ge", 0.0999, 0.3286, 0.6994], ["Ge", 0.8212, 0.1616, 0.9267], ["O", 0.0196, 0.0062, 0.6236], ["O", 0.0315, 0.9963, 0.9649], ["O", 0.6483, 0.074, 0.9125], ["O", 0.8775, 0.4652, 0.7771], ["O", 0.1233, 0.5165, 0.8068], ["O", 0.1724, 0.9786, 0.811], ["Si", 0.6277, 0.0288, 0.7394], ["O", 0.0136, 0.6208, 0.9022], ["O", 0.1343, 0.6582, 0.7603], ["O", 0.4863, 0.3222, 0.6716], ["O", 0.955, 0.3196, 0.9122], ["Si", 0.3594, 0.1746, 0.9312], ["Si", 0.6935, 0.73, 0.8823], ["Si", 0.3766, 0.3115, 0.6962], ["O", 0.5068, 0.3069, 0.9199], ["O", 0.6061, 0.4821, 0.8183], ["O", 0.6912, 0.9811, 0.6659], ["O", 0.5562, 0.5989, 0.8648]]}, "structure_after_r2scan": {"lattice_angstrom": [[9.228, 5.328, 0.0], [-9.228, 5.328, 0.0], [0.0, 0.0, 46.543]], "sites_fractional": [["Si", 0.0006, 0.4987, 0.5897], ["Si", 0.1679, 0.8377, 0.5891], ["Si", 0.0023, 0.0026, 0.5889], ["Si", 0.1666, 0.3377, 0.5891], ["Si", 0.3372, 0.6745, 0.5886], ["Si", 0.3327, 0.1678, 0.5891], ["Si", 0.5021, 0.5038, 0.5905], ["Si", 0.6683, 0.8317, 0.5879], ["Si", 0.5071, 0.0042, 0.5895], ["Si", 0.6634, 0.3363, 0.5889], ["Si", 0.8363, 0.6694, 0.5898], ["Si", 0.8314, 0.1688, 0.5887], ["C", 0.1654, 0.6683, 0.5762], ["C", 0.3374, 0.0014, 0.5758], ["C", 0.1672, 0.1706, 0.5755], ["C", 0.3327, 0.504, 0.5757], ["C", 0.5036, 0.8368, 0.5748], ["C", 0.4969, 0.3326, 0.5751], ["C", 0.6692, 0.6664, 0.5751], ["C", 0.8346, 0.002, 0.5759], ["C", 0.6669, 0.1708, 0.5748], ["C", 0.8341, 0.5009, 0.5765], ["C", 0.0003, 0.8348, 0.575], ["C", 0.9984, 0.3332, 0.575], ["Si", 0.1663, 0.6671, 0.5352], ["Si", 0.3348, 0.0005, 0.5352], ["Si", 0.1671, 0.1678, 0.535], ["Si", 0.3341, 0.5009, 0.5352], ["Si", 0.5008, 0.8342, 0.5347], ["Si", 0.4992, 0.3336, 0.5349], ["Si", 0.6675, 0.6665, 0.535], ["Si", 0.8342, 0.0006, 0.5351], ["Si", 0.6667, 0.1678, 0.5348], ["Si", 0.8338, 0.5003, 0.5354], ["Si", 0.9999, 0.8335, 0.5349], ["Si", 0.9997, 0.3333, 0.5348], ["C", 0.1667, 0.5, 0.5213], ["C", 0.3333, 0.8333, 0.5213], ["C", 0.1667, 1.0, 0.5213], ["C", 0.3333, 0.3333, 0.5213], ["C", 0.5, 0.6667, 0.5213], ["C", 0.5, 0.1667, 0.5213], ["C", 0.6667, 0.5, 0.5213], ["C", 0.8333, 0.8333, 0.5213], ["C", 0.6667, 1.0, 0.5213], ["C", 0.8333, 0.3333, 0.5213], ["C", 0.0, 0.6667, 0.5213], ["C", 0.0, 0.1667, 0.5213], ["Si", 0.1667, 0.5, 0.4806], ["Si", 0.3333, 0.8333, 0.4806], ["Si", 0.1667, 1.0, 0.4806], ["Si", 0.3333, 0.3333, 0.4806], ["Si", 0.5, 0.6667, 0.4806], ["Si", 0.5, 0.1667, 0.4806], ["Si", 0.6667, 0.5, 0.4806], ["Si", 0.8333, 0.8333, 0.4806], ["Si", 0.6667, 1.0, 0.4806], ["Si", 0.8333, 0.3333, 0.4806], ["Si", 0.0, 0.6667, 0.4806], ["Si", 0.0, 0.1667, 0.4806], ["C", 0.1667, 0.6667, 0.467], ["C", 0.3333, 0.0, 0.467], ["C", 0.1667, 0.1667, 0.467], ["C", 0.3333, 0.5, 0.467], ["C", 0.5, 0.8333, 0.467], ["C", 0.5, 0.3333, 0.467], ["C", 0.6667, 0.6667, 0.467], ["C", 0.8333, 0.0, 0.467], ["C", 0.6667, 0.1667, 0.467], ["C", 0.8333, 0.5, 0.467], ["C", 0.0, 0.8333, 0.467], ["C", 0.0, 0.3333, 0.467], ["Si", 0.1667, 0.6667, 0.4265], ["Si", 0.3333, 0.0, 0.4265], ["Si", 0.1667, 0.1667, 0.4265], ["Si", 0.3333, 0.5, 0.4265], ["Si", 0.5, 0.8333, 0.4265], ["Si", 0.5, 0.3333, 0.4265], ["Si", 0.6667, 0.6667, 0.4265], ["Si", 0.8333, 0.0, 0.4265], ["Si", 0.6667, 0.1667, 0.4265], ["Si", 0.8333, 0.5, 0.4265], ["Si", 0.0, 0.8333, 0.4265], ["Si", 0.0, 0.3333, 0.4265], ["C", 1.0, 0.5, 0.4131], ["C", 0.1667, 0.8333, 0.4131], ["C", 0.0, 0.0, 0.4131], ["C", 0.1667, 0.3333, 0.4131], ["C", 0.3333, 0.6667, 0.4131], ["C", 0.3333, 0.1667, 0.4131], ["C", 0.5, 0.5, 0.4131], ["C", 0.6667, 0.8333, 0.4131], ["C", 0.5, 1.0, 0.4131], ["C", 0.6667, 0.3333, 0.4131], ["C", 0.8333, 0.6667, 0.4131], ["C", 0.8333, 0.1667, 0.4131], ["Si", 1.0, 0.5, 0.3724], ["Si", 0.1667, 0.8333, 0.3724], ["Si", 0.0, 0.0, 0.3724], ["Si", 0.1667, 0.3333, 0.3724], ["Si", 0.3333, 0.6667, 0.3724], ["Si", 0.3333, 0.1667, 0.3724], ["Si", 0.5, 0.5, 0.3724], ["Si", 0.6667, 0.8333, 0.3724], ["Si", 0.5, 1.0, 0.3724], ["Si", 0.6667, 0.3333, 0.3724], ["Si", 0.8333, 0.6667, 0.3724], ["Si", 0.8333, 0.1667, 0.3724], ["C", 0.1667, 0.6667, 0.3589], ["C", 0.3333, 0.0, 0.3589], ["C", 0.1667, 0.1667, 0.3589], ["C", 0.3333, 0.5, 0.3589], ["C", 0.5, 0.8333, 0.3589], ["C", 0.5, 0.3333, 0.3589], ["C", 0.6667, 0.6667, 0.3589], ["C", 0.8333, 0.0, 0.3589], ["C", 0.6667, 0.1667, 0.3589], ["C", 0.8333, 0.5, 0.3589], ["C", 0.0, 0.8333, 0.3589], ["C", 0.0, 0.3333, 0.3589], ["H", 0.1667, 0.6667, 0.3359], ["H", 0.3333, 0.0, 0.3359], ["H", 0.1667, 0.1667, 0.3359], ["H", 0.3333, 0.5, 0.3359], ["H", 0.5, 0.8333, 0.3359], ["H", 0.5, 0.3333, 0.3359], ["H", 0.6667, 0.6667, 0.3359], ["H", 0.8333, 0.0, 0.3359], ["H", 0.6667, 0.1667, 0.3359], ["H", 0.8333, 0.5, 0.3359], ["H", 0.0, 0.8333, 0.3359], ["H", 0.0, 0.3333, 0.3359], ["Si", 0.9971, 0.4972, 0.9965], ["Si", 0.1681, 0.8314, 0.0011], ["Si", 0.0036, 0.9979, 0.002], ["Si", 0.1596, 0.3226, 0.9988], ["Si", 0.3307, 0.6636, 0.9999], ["Si", 0.3374, 0.1657, 0.0006], ["Si", 0.5005, 0.4989, 0.0009], ["Si", 0.661, 0.8211, 0.9981], ["Si", 0.4998, 0.996, 0.9997], ["Si", 0.6643, 0.3343, 0.0004], ["Si", 0.8378, 0.6699, 0.0014], ["Si", 0.8277, 0.1644, 0.9987], ["C", 0.1631, 0.6622, 0.0129], ["C", 0.3343, 0.9975, 0.0136], ["C", 0.1682, 0.164, 0.0139], ["C", 0.3271, 0.4936, 0.0126], ["C", 0.4999, 0.8293, 0.0132], ["C", 0.4984, 0.3318, 0.0146], ["C", 0.6686, 0.6643, 0.0144], ["C", 0.8314, 0.9955, 0.011], ["C", 0.664, 0.1653, 0.0133], ["C", 0.8342, 0.4999, 0.0128], ["C", 0.0031, 0.834, 0.0153], ["C", 0.997, 0.3307, 0.0119], ["Si", 0.1656, 0.6655, 0.0536], ["Si", 0.3339, 0.9997, 0.054], ["Si", 0.1674, 0.1668, 0.0543], ["Si", 0.3317, 0.4984, 0.0535], ["Si", 0.5004, 0.8328, 0.0536], ["Si", 0.4999, 0.3333, 0.0544], ["Si", 0.6673, 0.6666, 0.0542], ["Si", 0.8325, 0.999, 0.0532], ["Si", 0.6663, 0.1666, 0.0537], ["Si", 0.8341, 0.5002, 0.0536], ["Si", 0.0008, 0.8338, 0.0549], ["Si", 0.9998, 0.3338, 0.0531], ["C", 0.1667, 0.5, 0.0675], ["C", 0.3333, 0.8333, 0.0675], ["C", 0.1667, 1.0, 0.0675], ["C", 0.3333, 0.3333, 0.0675], ["C", 0.5, 0.6667, 0.0675], ["C", 0.5, 0.1667, 0.0675], ["C", 0.6667, 0.5, 0.0675], ["C", 0.8333, 0.8333, 0.0675], ["C", 0.6667, 1.0, 0.0675], ["C", 0.8333, 0.3333, 0.0675], ["C", 0.0, 0.6667, 0.0675], ["C", 0.0, 0.1667, 0.0675], ["Si", 0.1667, 0.5, 0.1082], ["Si", 0.3333, 0.8333, 0.1082], ["Si", 0.1667, 1.0, 0.1082], ["Si", 0.3333, 0.3333, 0.1082], ["Si", 0.5, 0.6667, 0.1082], ["Si", 0.5, 0.1667, 0.1082], ["Si", 0.6667, 0.5, 0.1082], ["Si", 0.8333, 0.8333, 0.1082], ["Si", 0.6667, 1.0, 0.1082], ["Si", 0.8333, 0.3333, 0.1082], ["Si", 0.0, 0.6667, 0.1082], ["Si", 0.0, 0.1667, 0.1082], ["C", 0.1667, 0.6667, 0.1217], ["C", 0.3333, 0.0, 0.1217], ["C", 0.1667, 0.1667, 0.1217], ["C", 0.3333, 0.5, 0.1217], ["C", 0.5, 0.8333, 0.1217], ["C", 0.5, 0.3333, 0.1217], ["C", 0.6667, 0.6667, 0.1217], ["C", 0.8333, 0.0, 0.1217], ["C", 0.6667, 0.1667, 0.1217], ["C", 0.8333, 0.5, 0.1217], ["C", 0.0, 0.8333, 0.1217], ["C", 0.0, 0.3333, 0.1217], ["Si", 0.1667, 0.6667, 0.1623], ["Si", 0.3333, 0.0, 0.1623], ["Si", 0.1667, 0.1667, 0.1623], ["Si", 0.3333, 0.5, 0.1623], ["Si", 0.5, 0.8333, 0.1623], ["Si", 0.5, 0.3333, 0.1623], ["Si", 0.6667, 0.6667, 0.1623], ["Si", 0.8333, 0.0, 0.1623], ["Si", 0.6667, 0.1667, 0.1623], ["Si", 0.8333, 0.5, 0.1623], ["Si", 0.0, 0.8333, 0.1623], ["Si", 0.0, 0.3333, 0.1623], ["C", 1.0, 0.5, 0.1757], ["C", 0.1667, 0.8333, 0.1757], ["C", 0.0, 0.0, 0.1757], ["C", 0.1667, 0.3333, 0.1757], ["C", 0.3333, 0.6667, 0.1757], ["C", 0.3333, 0.1667, 0.1757], ["C", 0.5, 0.5, 0.1757], ["C", 0.6667, 0.8333, 0.1757], ["C", 0.5, 1.0, 0.1757], ["C", 0.6667, 0.3333, 0.1757], ["C", 0.8333, 0.6667, 0.1757], ["C", 0.8333, 0.1667, 0.1757], ["Si", 1.0, 0.5, 0.2164], ["Si", 0.1667, 0.8333, 0.2164], ["Si", 0.0, 0.0, 0.2164], ["Si", 0.1667, 0.3333, 0.2164], ["Si", 0.3333, 0.6667, 0.2164], ["Si", 0.3333, 0.1667, 0.2164], ["Si", 0.5, 0.5, 0.2164], ["Si", 0.6667, 0.8333, 0.2164], ["Si", 0.5, 1.0, 0.2164], ["Si", 0.6667, 0.3333, 0.2164], ["Si", 0.8333, 0.6667, 0.2164], ["Si", 0.8333, 0.1667, 0.2164], ["C", 0.1667, 0.6667, 0.2299], ["C", 0.3333, 0.0, 0.2299], ["C", 0.1667, 0.1667, 0.2299], ["C", 0.3333, 0.5, 0.2299], ["C", 0.5, 0.8333, 0.2299], ["C", 0.5, 0.3333, 0.2299], ["C", 0.6667, 0.6667, 0.2299], ["C", 0.8333, 0.0, 0.2299], ["C", 0.6667, 0.1667, 0.2299], ["C", 0.8333, 0.5, 0.2299], ["C", 0.0, 0.8333, 0.2299], ["C", 0.0, 0.3333, 0.2299], ["H", 0.1667, 0.6667, 0.2529], ["H", 0.3333, 0.0, 0.2529], ["H", 0.1667, 0.1667, 0.2529], ["H", 0.3333, 0.5, 0.2529], ["H", 0.5, 0.8333, 0.2529], ["H", 0.5, 0.3333, 0.2529], ["H", 0.6667, 0.6667, 0.2529], ["H", 0.8333, 0.0, 0.2529], ["H", 0.6667, 0.1667, 0.2529], ["H", 0.8333, 0.5, 0.2529], ["H", 0.0, 0.8333, 0.2529], ["H", 0.0, 0.3333, 0.2529], ["O", 0.7548, 0.4951, 0.6688], ["O", 0.9898, 0.3085, 0.6705], ["O", 0.4253, 0.5738, 0.9253], ["O", 0.2034, 0.8622, 0.7144], ["O", 0.81, 0.1629, 0.9645], ["O", 0.9121, 0.8112, 0.8222], ["Si", 0.658, 0.8132, 0.6567], ["O", 0.9284, 0.0701, 0.9246], ["O", 0.0203, 0.8478, 0.9173], ["O", 0.1282, 0.2752, 0.9642], ["Si", 0.9892, 0.7339, 0.8901], ["O", 0.6654, 0.2306, 0.8049], ["Si", 0.0565, 0.8039, 0.8271], ["O", 0.368, 0.1581, 0.7183], ["O", 0.1323, 0.4285, 0.7269], ["Si", 0.3468, 0.8495, 0.7078], ["Si", 0.3504, 0.6977, 0.6572], ["O", 0.8169, 0.1683, 0.6237], ["Si", 0.9834, 0.4738, 0.9246], ["Si", 0.3052, 0.5554, 0.8024], ["Si", 0.0156, 0.8322, 0.9511], ["O", 0.4213, 0.3946, 0.7278], ["O", 0.8242, 0.6714, 0.8805], ["O", 0.2335, 0.2868, 0.6856], ["O", 0.5294, 0.895, 0.7712], ["O", 0.8504, 0.6727, 0.6246], ["O", 0.1534, 0.3471, 0.6238], ["O", 0.0065, 0.4849, 0.625], ["O", 0.7272, 0.9293, 0.7322], ["Si", 0.7765, 0.833, 0.8274], ["O", 0.2112, 0.1667, 0.9211], ["O", 0.8719, 0.7082, 0.9668], ["O", 0.3095, 0.1446, 0.6241], ["O", 0.154, 0.8336, 0.9657], ["O", 0.1609, 0.5226, 0.9224], ["O", 0.7486, 0.8506, 0.8607], ["Si", 0.5887, 0.6437, 0.94], ["Si", 0.0438, 0.5494, 0.7902], ["Si", 0.7922, 0.2582, 0.7812], ["O", 0.3492, 0.8326, 0.6728], ["O", 0.344, 0.1666, 0.9659], ["O", 0.7616, 0.7573, 0.6692], ["Si", 0.3193, 0.636, 0.9314], ["O", 0.3716, 0.7175, 0.8152], ["Si", 0.9512, 0.0931, 0.7947], ["O", 0.3322, 0.5521, 0.7679], ["O", 0.6347, 0.6959, 0.8139], ["O", 0.6665, 0.7614, 0.9119], ["Si", 0.9032, 0.9937, 0.7319], ["Si", 0.6327, 0.3374, 0.658], ["O", 0.4961, 0.6998, 0.6669], ["Si", 0.2325, 0.1068, 0.8016], ["O", 0.1026, 0.1376, 0.8114], ["Si", 0.0811, 0.8767, 0.6963], ["O", 0.9873, 0.4955, 0.9617], ["O", 0.0324, 0.6577, 0.8125], ["Si", 0.6628, 0.4065, 0.9342], ["Ge", 0.4914, 0.9046, 0.8087], ["O", 0.2605, 0.1589, 0.7681], ["O", 0.5004, 0.4987, 0.6242], ["Si", 0.5423, 0.5414, 0.8305], ["Si", 0.1668, 0.0036, 0.6376], ["O", 0.3762, 0.4718, 0.8192], ["Si", 0.8358, 0.6627, 0.6595], ["Si", 0.6781, 0.0927, 0.646], ["Si", 0.2357, 0.577, 0.7439], ["O", 0.9162, 0.2218, 0.7909], ["Si", 0.5541, 0.2937, 0.8032], ["O", 0.8068, 0.9791, 0.8119], ["O", 0.6449, 0.7863, 0.9638], ["O", 0.7996, 0.4088, 0.9206], ["O", 0.0888, 0.8095, 0.8616], ["O", 0.5354, 0.0142, 0.6244], ["O", 0.6818, 0.5638, 0.9309], ["O", 0.1636, 0.0042, 0.6719], ["O", 0.5068, 0.5101, 0.967], ["O", 0.6639, 0.2072, 0.6667], ["O", 0.4988, 0.9911, 0.9651], ["Ge", 0.4743, 0.9652, 0.9281], ["O", 0.3428, 0.7026, 0.6226], ["O", 0.6431, 0.3334, 0.6232], ["O", 0.9731, 0.9043, 0.7167], ["O", 0.5028, 0.9756, 0.7195], ["O", 0.6534, 0.3408, 0.9663], ["O", 0.3842, 0.7915, 0.9153], ["O", 0.5388, 0.3105, 0.7686], ["O", 0.1673, 0.8611, 0.624], ["O", 0.325, 0.6698, 0.9657], ["O", 0.672, 0.8255, 0.6222], ["O", 0.3926, 0.19, 0.8163], ["O", 0.3533, 0.0239, 0.9191], ["O", 0.9638, 0.1449, 0.7158], ["Si", 0.0796, 0.1432, 0.9413], ["Si", 0.3999, 0.2562, 0.7478], ["O", 0.9561, 0.0172, 0.765], ["O", 0.7156, 0.1609, 0.7528], ["O", 0.9868, 0.7328, 0.6769], ["O", 0.2098, 0.5457, 0.6652], ["O", 0.3301, 0.7018, 0.7212], ["Si", 0.0858, 0.4193, 0.6453], ["Ge", 0.0899, 0.3022, 0.7], ["Ge", 0.8192, 0.1509, 0.927], ["O", 0.0233, 0.0027, 0.624], ["O", 0.032, 0.993, 0.9645], ["O", 0.6464, 0.0627, 0.9124], ["O", 0.8839, 0.4326, 0.7783], ["O", 0.1305, 0.4797, 0.8066], ["O", 0.1828, 0.9395, 0.8093], ["Si", 0.6204, 0.9894, 0.7436], ["O", 0.02, 0.6161, 0.904], ["O", 0.1377, 0.6296, 0.7616], ["O", 0.4846, 0.3139, 0.6722], ["O", 0.9492, 0.3115, 0.9124], ["Si", 0.3585, 0.1682, 0.9311], ["Si", 0.6948, 0.7105, 0.8817], ["Si", 0.3774, 0.2918, 0.6982], ["O", 0.5071, 0.2992, 0.9194], ["O", 0.612, 0.4428, 0.8208], ["O", 0.6948, 0.9763, 0.6657], ["O", 0.5596, 0.5735, 0.8648]]}, "definitions": "The barrier for holes is the channel's valence edge less the insulator's, and that for electrons is the insulator's conduction edge less the channel's. By our own rule, the glass's valence edge passes over one filled level for every 20 anions, which in oxides usually puts it 0.2 to 0.7 eV under the highest, and with nitrogen can put it further. Its conduction edge passes over up to as many empty levels that are spread over fewer than ten atoms.", "run_times": ["r²SCAN and HSE06 on the channel's crystal (8 atoms): 8 s on 16 vCPUs (Intel Xeon).", "melt, quench and vibrations of the glass with PET-MAD, 6 runs (117 atoms): 914 to 1,904 s each on 4 vCPUs (AMD EPYC, Intel Xeon).", "r²SCAN relaxation of the glass in the DFT code, 6 runs (117 atoms): 102 to 720 s each on 16 vCPUs (AMD EPYC, Intel Xeon).", "levels of the glass in the DFT code, once with HSE06 and twice with dielectric-dependent PBE0, 6 runs (117 atoms): 226 to 558 s each on 16 vCPUs (AMD EPYC, Intel Xeon).", "melt and quench of the insulator on the channel with PET-MAD, 10 runs (288 atoms): 1,011 to 1,777 s each on 16 vCPUs (AMD EPYC).", "r²SCAN relaxation of the stack in the DFT code, 10 runs (384 atoms): 192 to 573 s each on 16 vCPUs (Intel Xeon)."]}